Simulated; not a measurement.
{"material": "amorphous AlTaO₄ on InGaSb₂", "family": "amorphous insulators on silicon, germanium and other cubic channels", "design": {"channel": "InGaSb2", "host": "Ta", "guest": "Al", "share": 0.5, "nitrogen": 0}, "what": "one cell of amorphous AlTaO₄", "formula": "Al18Ta18O72", "method": "Quenched from the melt with the learned potential PET-MAD, which also gave the vibrations, and relaxed with its cell in r²SCAN (our DFT code). The gap with vibrations is from one snapshot, so its difference from the gap at rest is noisy. A gap is at Γ. It passes over one filled level for every 20 anions, and up to as many empty ones that are spread over fewer than ten atoms. The optical permittivity is from r²SCAN in VASP.", "check_against_measurements": {"summary": "This method failed its check, against internal photoemission from one group on 12 channels and photoemission from seven groups on silicon. Between channels, a change in the insulator's conduction edge over the channel's valence edge was 0.68 eV off (root mean square), where 0.5 was allowed and predicting no change gives 0.70. A change of insulator was 0.69 eV off for electrons, against 0.64, and 0.87 for holes, against 0.92. Without silica, both were about twice as far off as predicting no change. Against internal photoemission, the conduction edges of insulators other than silica lay 0.5 eV too low on silicon, on average, and 0.5 eV too high on germanium. Barriers for holes were 0.7 eV too high on average, and Al₂O₃'s and HfO₂'s on silicon 0.9 to 2.3 eV too high. Nine of the alloy channels weren't compared, SiGe among them. The channel's gap, which the barrier for electrons subtracts, is unchecked, as are the density, the permittivity and the bonds.", "properties": {}}, "caveats": ["By our own rule, a cell is partly crystallised if its cations' strongest Bragg peak is over half a perfect crystal's. Glassy ones have 0.15 to 0.4 of it, and some lie between.", "The hybrid's gaps of these glasses can miss those of real films by about 2 eV either way. Silica's is 9.9 eV against a measured 8.9 (Afanas'ev and Stesmans, 2000)."], "quench_ps": 13.8, "partly_crystallised": false, "density_g_cm3": 5.367, "optical_permittivity_zz": 3.263, "gap_ev": {"r2scan": 4.123, "hse06": 5.279, "dielectric_dependent_pbe0": 6.609, "dielectric_dependent_pbe0_with_vibrations": 6.359}, "cations": {"Al": {"anions_around": 4.333, "median_bond_angstrom": 1.781}, "Ta": {"anions_around": 5.667, "median_bond_angstrom": 1.963}}, "largest_force_left_ev_angstrom": 0.033, "structure_from_learned_potential": {"lattice_angstrom": [[11.479, 0.0, 0.0], [0.0, 11.479, 0.0], [0.0, 0.0, 11.479]], "sites_fractional": [["Ta", 0.7658, 0.6503, 0.4781], ["Al", 0.4887, 0.7456, 0.4401], ["Ta", 0.9034, 0.8324, 0.6779], ["O", 0.2657, 0.0104, 0.3197], ["Al", 0.0537, 0.0078, 0.5383], ["O", 0.2409, 0.5003, 0.2255], ["Al", 0.1453, 0.2455, 0.0461], ["O", 0.4691, 0.6776, 0.8251], ["O", 0.4335, 0.1585, 0.426], ["O", 0.1114, 0.3862, 0.0888], ["O", 0.24, 0.6923, 0.7588], ["Ta", 0.8378, 0.5184, 0.2417], ["O", 0.5236, 0.3202, 0.5879], ["O", 0.927, 0.9088, 0.5171], ["O", 0.7596, 0.509, 0.3831], ["O", 0.7787, 0.7506, 0.6105], ["O", 0.8686, 0.3397, 0.2514], ["O", 0.4205, 0.8858, 0.4151], ["Al", 0.6528, 0.5538, 0.0689], ["Ta", 0.097, 0.5397, 0.1388], ["Al", 0.2606, 0.9109, 0.4537], ["Al", 0.1523, 0.3874, 0.5438], ["O", 0.4688, 0.2567, 0.0752], ["O", 0.1533, 0.7006, 0.1666], ["Ta", 0.0178, 0.1103, 0.7909], ["O", 0.4128, 0.0574, 0.9256], ["O", 0.6001, 0.0912, 0.8058], ["Al", 0.1574, 0.7885, 0.6675], ["Ta", 0.227, 0.8129, 0.0676], ["O", 0.3302, 0.9305, 0.0947], ["O", 0.002, 0.5359, 0.2758], ["O", 0.9722, 0.0058, 0.9084], ["O", 0.31, 0.4776, 0.8964], ["O", 0.9273, 0.5345, 0.0788], ["O", 0.2718, 0.8045, 0.5677], ["Ta", 0.3171, 0.5228, 0.3648], ["O", 0.0374, 0.7279, 0.586], ["Ta", 0.5997, 0.235, 0.7023], ["O", 0.5769, 0.7008, 0.0593], ["Ta", 0.4061, 0.7757, 0.7119], ["Ta", 0.7751, 0.0258, 0.2723], ["O", 0.0626, 0.9178, 0.6964], ["O", 0.93, 0.9835, 0.2552], ["O", 0.9148, 0.4596, 0.8412], ["O", 0.7242, 0.341, 0.7205], ["Ta", 0.9164, 0.6058, 0.9218], ["Ta", 0.4168, 0.3617, 0.9528], ["O", 0.043, 0.4104, 0.6454], ["O", 0.3297, 0.915, 0.7607], ["O", 0.3196, 0.6856, 0.9988], ["O", 0.2116, 0.0289, 0.5485], ["Ta", 0.1103, 0.0337, 0.2557], ["O", 0.4043, 0.6568, 0.3505], ["O", 0.7217, 0.8931, 0.1775], ["O", 0.8752, 0.2984, 0.5249], ["O", 0.6915, 0.1372, 0.6044], ["O", 0.8983, 0.7812, 0.0228], ["O", 0.0541, 0.1013, 0.4083], ["O", 0.8326, 0.1313, 0.3998], ["O", 0.0335, 0.1861, 0.2151], ["O", 0.4172, 0.1289, 0.6775], ["Al", 0.2315, 0.6073, 0.8858], ["O", 0.8084, 0.945, 0.7421], ["O", 0.7377, 0.1491, 0.1802], ["Al", 0.2707, 0.139, 0.6388], ["Ta", 0.7288, 0.7874, 0.057], ["Al", 0.006, 0.8906, 0.9978], ["O", 0.6361, 0.719, 0.4134], ["O", 0.5019, 0.3121, 0.8314], ["O", 0.0804, 0.3404, 0.4146], ["O", 0.6889, 0.8809, 0.9351], ["O", 0.0426, 0.2227, 0.9354], ["O", 0.5397, 0.8913, 0.7385], ["Al", 0.6673, 0.9537, 0.8005], ["Ta", 0.9679, 0.2456, 0.3565], ["Al", 0.4654, 0.6445, 0.9698], ["O", 0.9339, 0.7184, 0.8015], ["O", 0.9621, 0.1022, 0.6227], ["O", 0.9127, 0.2427, 0.7705], ["O", 0.1151, 0.8775, 0.3935], ["O", 0.5145, 0.4998, 0.0097], ["O", 0.2222, 0.5152, 0.4946], ["O", 0.0925, 0.9228, 0.1272], ["O", 0.0938, 0.5929, 0.9587], ["O", 0.2098, 0.1258, 0.1284], ["O", 0.4813, 0.7104, 0.5847], ["Al", 0.8294, 0.1504, 0.5539], ["Al", 0.767, 0.2922, 0.1361], ["Al", 0.4478, 0.0189, 0.7801], ["Ta", 0.3723, 0.1138, 0.0642], ["O", 0.2842, 0.2523, 0.9737], ["O", 0.4102, 0.3956, 0.3864], ["O", 0.4785, 0.0657, 0.1881], ["O", 0.7506, 0.6443, 0.176], ["O", 0.267, 0.2811, 0.5661], ["O", 0.8092, 0.2917, 0.9974], ["Al", 0.92, 0.3133, 0.9078], ["Al", 0.0025, 0.7898, 0.4483], ["O", 0.1345, 0.8289, 0.9369], ["O", 0.8192, 0.5321, 0.5975], ["Al", 0.4096, 0.2911, 0.4976], ["O", 0.7527, 0.6127, 0.9558], ["Ta", 0.4726, 0.0305, 0.3436], ["Ta", 0.8785, 0.397, 0.6606], ["O", 0.631, 0.005, 0.3678], ["O", 0.1694, 0.1399, 0.7541], ["O", 0.8888, 0.7064, 0.3884], ["O", 0.705, 0.4342, 0.1512]]}, "structure_after_r2scan": {"lattice_angstrom": [[11.131, -0.133, -0.102], [-0.133, 11.47, 0.302], [-0.102, 0.302, 11.871]], "sites_fractional": [["Ta", 0.7748, 0.6473, 0.4794], ["Al", 0.4933, 0.7493, 0.4454], ["Ta", 0.9038, 0.8328, 0.6804], ["O", 0.2807, 0.0187, 0.3296], ["Al", 0.0476, 0.0297, 0.5377], ["O", 0.2517, 0.4975, 0.2157], ["Al", 0.1371, 0.235, 0.0591], ["O", 0.4759, 0.6696, 0.8196], ["O", 0.4478, 0.1684, 0.4258], ["O", 0.1101, 0.3792, 0.0936], ["O", 0.2409, 0.6997, 0.7637], ["Ta", 0.8366, 0.5076, 0.238], ["O", 0.52, 0.325, 0.5883], ["O", 0.9379, 0.9181, 0.5186], ["O", 0.7729, 0.5136, 0.3799], ["O", 0.7833, 0.7562, 0.6014], ["O", 0.8684, 0.3321, 0.2378], ["O", 0.4278, 0.891, 0.4275], ["Al", 0.652, 0.5491, 0.0676], ["Ta", 0.0992, 0.533, 0.1329], ["Al", 0.2674, 0.915, 0.4624], ["Al", 0.1405, 0.3827, 0.5314], ["O", 0.4933, 0.2444, 0.0477], ["O", 0.1619, 0.6941, 0.1628], ["Ta", 0.0132, 0.1056, 0.7884], ["O", 0.3949, 0.047, 0.9251], ["O", 0.5939, 0.0892, 0.8134], ["Al", 0.1769, 0.8323, 0.6949], ["Ta", 0.2368, 0.8087, 0.0674], ["O", 0.3432, 0.9226, 0.1094], ["O", 0.0051, 0.5306, 0.2676], ["O", 0.9669, 0.0083, 0.9142], ["O", 0.3065, 0.4814, 0.8994], ["O", 0.9238, 0.5299, 0.0768], ["O", 0.2789, 0.8137, 0.5791], ["Ta", 0.3147, 0.5296, 0.3563], ["O", 0.0513, 0.7572, 0.6117], ["Ta", 0.5899, 0.2321, 0.7031], ["O", 0.5734, 0.6941, 0.0546], ["Ta", 0.4123, 0.7715, 0.7081], ["Ta", 0.7704, 0.0133, 0.2702], ["O", 0.0557, 0.9417, 0.7147], ["O", 0.9325, 0.9793, 0.2656], ["O", 0.9166, 0.4562, 0.843], ["O", 0.7155, 0.3381, 0.733], ["Ta", 0.9118, 0.5964, 0.9199], ["Ta", 0.4168, 0.3591, 0.9434], ["O", 0.0392, 0.4035, 0.637], ["O", 0.3145, 0.9087, 0.7591], ["O", 0.3234, 0.6887, 0.9912], ["O", 0.2085, 0.03, 0.5536], ["Ta", 0.119, 0.019, 0.2555], ["O", 0.3983, 0.6701, 0.3575], ["O", 0.721, 0.8914, 0.1709], ["O", 0.8401, 0.311, 0.5344], ["O", 0.6801, 0.1361, 0.6093], ["O", 0.898, 0.7792, 0.0252], ["O", 0.0653, 0.0962, 0.3965], ["O", 0.8336, 0.1357, 0.3987], ["O", 0.042, 0.1763, 0.2008], ["O", 0.4141, 0.1271, 0.6807], ["Al", 0.2294, 0.6114, 0.8857], ["O", 0.8092, 0.9494, 0.7385], ["O", 0.7408, 0.1425, 0.1809], ["Al", 0.2663, 0.1447, 0.6377], ["Ta", 0.7282, 0.7862, 0.0561], ["Al", 0.0074, 0.8918, 0.0017], ["O", 0.6411, 0.718, 0.4128], ["O", 0.4812, 0.3132, 0.8166], ["O", 0.0604, 0.3292, 0.4129], ["O", 0.6871, 0.8804, 0.9334], ["O", 0.0446, 0.2186, 0.9381], ["O", 0.5339, 0.8948, 0.7416], ["Al", 0.6689, 0.9577, 0.8015], ["Ta", 0.9687, 0.2288, 0.3345], ["Al", 0.4659, 0.6361, 0.9608], ["O", 0.9244, 0.7194, 0.8057], ["O", 0.9584, 0.1205, 0.6139], ["O", 0.9085, 0.239, 0.7729], ["O", 0.1308, 0.8713, 0.3862], ["O", 0.5163, 0.4924, 0.0028], ["O", 0.2072, 0.5117, 0.4724], ["O", 0.0931, 0.9157, 0.1318], ["O", 0.0932, 0.5948, 0.9613], ["O", 0.2193, 0.1124, 0.1321], ["O", 0.4874, 0.7096, 0.5877], ["Al", 0.8161, 0.1592, 0.5471], ["Al", 0.7584, 0.2875, 0.1276], ["Al", 0.4361, 0.0149, 0.7866], ["Ta", 0.38, 0.1101, 0.0603], ["O", 0.2838, 0.251, 0.9885], ["O", 0.4165, 0.4093, 0.3859], ["O", 0.4811, 0.0785, 0.1953], ["O", 0.7502, 0.6371, 0.1703], ["O", 0.2632, 0.2805, 0.5528], ["O", 0.8048, 0.292, 0.9951], ["Al", 0.9185, 0.3048, 0.9057], ["Al", 0.0182, 0.7992, 0.467], ["O", 0.1386, 0.8392, 0.9422], ["O", 0.8118, 0.5354, 0.6037], ["Al", 0.412, 0.2972, 0.49], ["O", 0.7471, 0.6078, 0.9535], ["Ta", 0.4686, 0.0399, 0.3462], ["Ta", 0.87, 0.3925, 0.661], ["O", 0.6341, 0.9967, 0.3677], ["O", 0.1675, 0.1498, 0.7509], ["O", 0.91, 0.7086, 0.4082], ["O", 0.6963, 0.4256, 0.1513]]}, "run_times": ["r²SCAN and HSE06 on the channel's crystal in our DFT code (8 atoms): 296 s on 16 vCPUs (Intel Xeon).", "melt, quench and vibrations of the glass with PET-MAD, 6 runs (108 atoms): 1,697 to 1,790 s each on 4 vCPUs (AMD EPYC).", "r²SCAN relaxation of the glass in our DFT code, 6 runs (108 atoms): 125 to 575 s each on 16 vCPUs (AMD EPYC).", "levels of the glass in our DFT code, once with HSE06 and twice with dielectric-dependent PBE0, 6 runs (108 atoms): 189 to 618 s each on 16 vCPUs (AMD EPYC, Intel Xeon).", "melt and quench of the insulator on the channel with PET-MAD, 10 runs (274 atoms): 667 to 1,857 s each on 16 vCPUs (AMD EPYC, Intel Xeon).", "r²SCAN relaxation of the stack in our DFT code, 10 runs (274 atoms): 377 to 624 s each on 16 vCPUs (AMD EPYC, Intel Xeon)."]}